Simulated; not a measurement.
{"material": "Mo₀.₇₅W₀.₂₅Se₂ on HfSeS", "family": "stacked monolayers of transition-metal dichalcogenides", "design": {"first": "HfSeS", "second": "Mo0.75W0.25Se2"}, "what": "The band offsets of one monolayer on another. The barrier for an electron is the second sheet's conduction edge less the first's, and for a hole the first's valence edge less the second's. Where a sheet's two faces are of different elements, the one named last faces the other sheet. A polar sheet's free structure may be given either way up. No sheet's stability was tested. Structures are Cartesian, in Å.", "method": "Each free sheet is relaxed in r²SCAN+rVV10 within its structure type, after a rough relaxation in PBEsol. Its band edges against the vacuum are HSE06's, with r²SCAN's shift by spin–orbit coupling. A slightly strained common cell, relaxed in r²SCAN+rVV10, adds the dipole that joining makes. It stands for a twisted or incommensurate stack, on which the spacing and binding depend. The sheets' mixing of states and screening of each other are left out, as are excitons, and an alloy is one ordered cell. All is in VASP, without spin polarisation.", "check_against_measurements": {"summary": "Five measured barriers for electrons, all between dichalcogenides of Mo, W or Pt, were missed by 0.07 eV on average, and the difference between two that share a sheet by 0.13 eV, against 0.29 for predicting no change. Three are differences of excitons' energies that neglect their binding, so are probably too small (Baranowski 2017, Catanzaro 2023, Zhao 2024), one is converted from a valence offset (Li 2021, with Goryca 2019's gaps), and the only one from tunnelling spectra was missed by 0.26 eV (Zhang 2025). No polar sheet, no sheet of Zr, Hf or Pd, and no gap or binding energy was checked.", "properties": {"barrier for electrons": {"bar": "missed, with only five measured junctions and four independent changes, where it asks for six of each (their error in a change was 0.13 eV, against 0.29 for predicting none)", "least_change_taken_as_resolved": "0.3 eV"}}, "failed": {"barrier for holes": "an error in a change of 1.12 eV, against a bar of 0.35 and 1.07 for predicting no change, mostly through three doubtful measurements among nine"}}, "first": {"name": "HfSeS", "formula": "HfSeS", "structure_type": "octahedra, like CdI₂", "edges_against_the_facing_vacuum_eV": {"r2SCAN": {"valence": -6.076, "conduction": -4.917}, "HSE06": {"valence": -6.325, "conduction": -4.769}, "HSE06_with_spin_orbit_shift": {"valence": -6.178, "conduction": -4.767}}, "edges_in_this_cell's_zone": ["Γ", "M"], "gap_eV": 1.411, "least_direct_gap_eV": 2.289, "vacuum_rise_from_far_to_facing_side_eV": -0.069, "before_relaxing": {"symbols": ["S", "Hf", "Se"], "cell": [[3.6465, 0.0, 0.0], [-1.82325, 3.157962, 0.0], [0.0, 0.0, 17.129279]], "positions": [[-0.0, 2.105308, 7.0], [0.0, 0.0, 8.438812], [1.82325, 1.052654, 10.129279]]}, "relaxed": {"symbols": ["S", "Hf", "Se"], "cell": [[3.689182, 0.0, 0.0], [-1.844591, 3.194925, 0.0], [0.0, 0.0, 16.992775]], "positions": [[-0.0, 2.12995, 7.0], [-0.0, 0.0, 8.385896], [1.844591, 1.064975, 9.992775]]}}, "second": {"name": "Mo0.75W0.25Se2", "formula": "Mo3WSe8", "structure_type": "trigonal prisms, with the metals ordered in a 2×2 cell", "edges_against_the_facing_vacuum_eV": {"r2SCAN": {"valence": -5.492, "conduction": -3.923}, "HSE06": {"valence": -5.688, "conduction": -3.773}, "HSE06_with_spin_orbit_shift": {"valence": -5.556, "conduction": -3.78}}, "edges_in_this_cell's_zone": ["K", "K"], "gap_eV": 1.776, "least_direct_gap_eV": 1.776, "vacuum_rise_from_far_to_facing_side_eV": -0.0, "before_relaxing": {"symbols": ["Se", "Mo", "Se", "Se", "Mo", "Se", "Se", "Mo", "Se", "Se", "W", "Se"], "cell": [[6.7072, 0.0, 0.0], [-3.3536, 5.808606, 0.0], [0.0, 0.0, 17.349461]], "positions": [[-0.0, 1.936202, 7.0], [0.0, 0.0, 8.674731], [-0.0, 1.936202, 10.349461], [-1.6768, 4.840505, 7.0], [-1.6768, 2.904303, 8.674731], [-1.6768, 4.840505, 10.349461], [3.3536, 1.936202, 7.0], [3.3536, 0.0, 8.674731], [3.3536, 1.936202, 10.349461], [1.6768, 4.840505, 7.0], [1.6768, 2.904303, 8.674731], [1.6768, 4.840505, 10.349461]]}, "relaxed": {"symbols": ["Se", "Mo", "Se", "Se", "Mo", "Se", "Se", "Mo", "Se", "Se", "W", "Se"], "cell": [[6.615529, 0.0, 0.0], [-3.307764, 5.729216, 0.0], [0.0, 0.0, 17.323961]], "positions": [[0.001049, 1.910344, 7.00189], [-3.303195, 5.726578, 8.661981], [0.001049, 1.910344, 10.322072], [-1.653882, 4.774347, 7.0], [-1.653882, 2.869885, 8.661981], [-1.653882, 4.774347, 10.323961], [3.306716, 1.910344, 7.00189], [-0.00457, 5.726578, 8.661981], [3.306716, 1.910344, 10.322072], [1.653882, 4.773136, 7.00189], [1.653882, 2.864608, 8.661981], [1.653882, 4.773136, 10.322072]]}}, "alignment": "type II, with electrons in HfSeS and holes in Mo₀.₇₅W₀.₂₅Se₂, 0.83 eV apart", "barriers_from_first_into_second_eV": {"electron": 0.949, "hole": -0.584}, "stack": {"principal_strains": [[-0.0026, -0.0026], [0.0027, 0.0027]], "spacing_A": 3.427, "rigid_binding_meV_per_A2": 15.5, "rise_of_second_sheet_by_the_dipole_eV": -0.037, "before_relaxing": {"symbols": ["S", "Hf", "Se", "S", "Hf", "Se", "S", "Hf", "Se", "S", "Hf", "Se", "S", "Hf", "Se", "S", "Hf", "Se", "S", "Hf", "Se", "S", "Hf", "Se", "S", "Hf", "Se", "S", "Hf", "Se", "S", "Hf", "Se", "S", "Hf", "Se", "S", "Hf", "Se", "Se", "Mo", "Se", "Se", "Mo", "Se", "Se", "Mo", "Se", "Se", "W", "Se", "Se", "Mo", "Se", "Se", "Mo", "Se", "Se", "Mo", "Se", "Se", "W", "Se", "Se", "Mo", "Se", "Se", "Mo", "Se", "Se", "Mo", "Se", "Se", "W", "Se", "Se", "Mo", "Se", "Se", "Mo", "Se", "Se", "Mo", "Se", "Se", "W", "Se"], "cell": [[13.266342, 0.0, 0.0], [6.633172, 11.48899, 0.0], [0.0, 0.0, 23.655736]], "positions": [[11.735611, 9.132274, 9.992775], [10.204879, 10.605222, 8.606879], [9.694635, 8.543095, 7.0], [15.307319, 8.248506, 9.992775], [13.776587, 9.721453, 8.606879], [13.266343, 7.659327, 7.0], [5.612684, 7.364737, 9.992775], [17.348294, 8.837685, 8.606879], [16.83805, 6.775558, 7.0], [9.184391, 6.480969, 9.992775], [7.653659, 7.953916, 8.606879], [7.143415, 5.89179, 7.0], [12.756099, 5.5972, 9.992775], [11.225367, 7.070148, 8.606879], [10.715123, 5.008021, 7.0], [3.061464, 4.713432, 9.992775], [14.797075, 6.186379, 8.606879], [14.286831, 4.124253, 7.0], [6.633171, 3.829663, 9.992775], [5.10244, 5.302611, 8.606879], [4.592196, 3.240484, 7.0], [10.204879, 2.945895, 9.992775], [8.674147, 4.418842, 8.606879], [8.163903, 2.356716, 7.0], [13.776587, 2.062126, 9.992775], [12.245855, 3.535074, 8.606879], [11.735611, 1.472947, 7.0], [4.081952, 1.178358, 9.992775], [2.55122, 2.651305, 8.606879], [2.040976, 0.589179, 7.0], [7.653659, 0.294589, 9.992775], [6.122927, 1.767537, 8.606879], [12.245855, 11.194401, 7.0], [17.858538, 10.899811, 9.992775], [9.694635, 0.883768, 8.606879], [15.817563, 10.310632, 7.0], [8.163903, 10.016043, 9.992775], [0.0, 0.0, 8.606879], [6.122928, 9.426864, 7.0], [5.284878, 4.955865, 16.653846], [10.255176, 5.91185, 14.993755], [5.284878, 4.955865, 13.333664], [8.601465, 4.957079, 16.655736], [6.947754, 5.91185, 14.993755], [8.601465, 4.957079, 13.331775], [3.627637, 2.085439, 16.653846], [8.601465, 3.047539, 14.993755], [3.627637, 2.085439, 13.333664], [6.94212, 2.085439, 16.653846], [5.284879, 3.042248, 14.993755], [6.94212, 2.085439, 13.333664], [11.91805, 4.955865, 16.653846], [16.888347, 5.91185, 14.993755], [11.91805, 4.955865, 13.333664], [15.234636, 4.957079, 16.655736], [13.580925, 5.91185, 14.993755], [15.234636, 4.957079, 13.331775], [10.260808, 2.085439, 16.653846], [15.234636, 3.047539, 14.993755], [10.260808, 2.085439, 13.333664], [13.575292, 2.085439, 16.653846], [11.91805, 3.042248, 14.993755], [13.575292, 2.085439, 13.333664], [8.601464, 10.70036, 16.653846], [13.571762, 11.656345, 14.993755], [8.601464, 10.70036, 13.333664], [11.91805, 10.701574, 16.655736], [10.26434, 11.656345, 14.993755], [11.91805, 10.701574, 13.331775], [6.944223, 7.829934, 16.653846], [11.918051, 8.792034, 14.993755], [6.944223, 7.829934, 13.333664], [10.258706, 7.829934, 16.653846], [8.601465, 8.786743, 14.993755], [10.258706, 7.829934, 13.333664], [15.234636, 10.70036, 16.653846], [20.204933, 11.656345, 14.993755], [15.234636, 10.70036, 13.333664], [18.551222, 10.701574, 16.655736], [16.897511, 11.656345, 14.993755], [18.551222, 10.701574, 13.331775], [13.577394, 7.829934, 16.653846], [18.551222, 8.792034, 14.993755], [13.577394, 7.829934, 13.333664], [16.891877, 7.829934, 16.653846], [15.234636, 8.786743, 14.993755], [16.891877, 7.829934, 13.333664]]}, "relaxed": {"symbols": ["S", "Hf", "Se", "S", "Hf", "Se", "S", "Hf", "Se", "S", "Hf", "Se", "S", "Hf", "Se", "S", "Hf", "Se", "S", "Hf", "Se", "S", "Hf", "Se", "S", "Hf", "Se", "S", "Hf", "Se", "S", "Hf", "Se", "S", "Hf", "Se", "S", "Hf", "Se", "Se", "Mo", "Se", "Se", "Mo", "Se", "Se", "Mo", "Se", "Se", "W", "Se", "Se", "Mo", "Se", "Se", "Mo", "Se", "Se", "Mo", "Se", "Se", "W", "Se", "Se", "Mo", "Se", "Se", "Mo", "Se", "Se", "Mo", "Se", "Se", "W", "Se", "Se", "Mo", "Se", "Se", "Mo", "Se", "Se", "Mo", "Se", "Se", "W", "Se"], "cell": [[13.266342, 0.0, 0.0], [6.633172, 11.48899, 0.0], [0.0, 0.0, 23.744901]], "positions": [[11.736255, 9.130439, 10.004069], [10.205139, 10.6051, 8.610652], [9.69507, 8.542626, 7.000282], [15.306151, 8.249369, 10.003896], [13.776595, 9.72126, 8.611423], [13.266485, 7.659598, 7.000606], [5.610895, 7.3646, 10.002248], [17.348144, 8.837806, 8.610608], [16.837296, 6.77562, 7.000258], [9.184234, 6.481827, 10.002407], [7.653876, 7.954019, 8.610418], [7.143475, 5.89161, 7.00026], [12.759363, 5.599487, 10.00043], [11.225634, 7.07031, 8.611115], [10.715515, 5.008975, 7.000288], [3.063665, 4.711818, 9.999831], [14.796822, 6.18661, 8.611031], [14.287299, 4.124854, 7.0004], [6.633562, 3.829617, 10.002079], [5.102289, 5.302708, 8.610571], [4.59266, 3.240258, 7.000126], [10.205296, 2.949184, 9.99785], [8.674301, 4.418673, 8.610571], [8.163578, 2.356652, 7.000222], [13.777402, 2.061541, 9.993274], [12.245907, 3.535056, 8.610158], [11.734802, 1.472869, 7.000008], [4.083053, 1.174877, 9.999565], [2.551131, 2.651312, 8.610221], [2.041493, 0.589233, 7.000013], [7.653028, 0.295376, 10.00237], [6.122859, 1.767204, 8.6107], [12.246434, 11.1935, 7.000236], [17.85583, 10.901021, 9.996858], [9.69463, 0.883424, 8.610441], [15.816732, 10.310573, 7.00031], [8.161963, 10.013845, 9.997731], [0.000128, -3.4e-05, 8.61028], [6.122995, 9.426284, 7.0], [5.284975, 4.95588, 16.74222], [10.253714, 5.911651, 15.084415], [5.283888, 4.956314, 13.425104], [8.600927, 4.956781, 16.744228], [6.948, 5.911622, 15.083758], [8.601115, 4.955878, 13.422991], [3.62826, 2.086024, 16.742614], [8.601202, 3.047418, 15.084613], [3.626317, 2.088266, 13.429488], [6.942042, 2.085454, 16.742287], [5.285307, 3.043262, 15.084469], [6.942175, 2.08458, 13.425167], [11.917888, 4.955878, 16.742648], [3.62141, 5.911484, 15.084198], [11.915413, 4.954184, 13.429263], [15.234084, 4.956928, 16.744502], [13.579855, 5.911835, 15.08484], [15.231043, 4.95793, 13.425887], [10.261246, 2.085667, 16.742803], [1.967897, 3.048644, 15.086842], [10.260965, 2.082148, 13.430967], [13.575139, 2.085463, 16.743442], [11.917086, 3.042317, 15.087192], [13.574164, 2.085666, 13.436129], [8.601703, 10.700442, 16.742862], [6.938789, 0.167173, 15.083913], [8.603684, 10.703096, 13.431868], [11.917726, 10.701402, 16.744074], [3.632247, 0.168508, 15.08549], [11.918889, 10.703304, 13.421974], [6.944872, 7.830245, 16.742313], [11.917936, 8.792779, 15.083606], [6.946382, 7.831073, 13.426464], [10.258569, 7.829976, 16.742231], [8.602062, 8.787431, 15.085054], [10.259002, 7.83141, 13.424852], [15.234767, 10.700178, 16.742091], [0.305631, 0.167056, 15.087752], [15.236278, 10.697753, 13.425316], [18.550905, 10.701128, 16.744901], [10.26508, 0.165977, 15.086032], [18.554004, 10.700697, 13.429905], [13.577847, 7.830322, 16.741918], [5.285622, 8.791341, 15.085172], [13.576099, 7.830045, 13.423463], [16.891797, 7.829798, 16.742284], [15.234811, 8.786231, 15.083952], [16.89198, 7.829513, 13.425239]]}}, "run_times": ["r²SCAN+rVV10 relaxation of a free sheet in VASP, on 9×9 k-points (3 atoms): 1,118 s on 16 vCPUs (AMD EPYC).", "r²SCAN and HSE06 bands of a free sheet in VASP, on 12×12 k-points (3 atoms): 145 s on 16 vCPUs (Intel Xeon).", "r²SCAN bands of a free sheet with spin–orbit coupling in VASP, on 24×24 k-points (3 atoms): 318 s on 16 vCPUs (Intel Xeon).", "r²SCAN+rVV10 relaxation of a free sheet in VASP, on 5×5 k-points (12 atoms): 1,054 s on 16 vCPUs (AMD EPYC).", "r²SCAN and HSE06 bands of a free sheet in VASP, on 6×6 k-points (12 atoms): 244 s on 60 vCPUs (AMD EPYC).", "r²SCAN bands of a free sheet with spin–orbit coupling in VASP, on 6×6 k-points (12 atoms): 216 s on 60 vCPUs (AMD EPYC).", "r²SCAN+rVV10 search for the stack's spacing in VASP, on 2×2 k-points (87 atoms): 5,188 s on 60 vCPUs (Intel Xeon).", "r²SCAN+rVV10 relaxation of the stack in VASP, on 2×2 k-points (87 atoms): 2,648 s on 60 vCPUs (Intel Xeon).", "r²SCAN+rVV10 energy and dipole of the stack in VASP, on 2×2 k-points (87 atoms): 784 s on 60 vCPUs (Intel Xeon).", "r²SCAN+rVV10 energy and dipole of the stack's lower sheet in VASP, on 2×2 k-points (39 atoms): 1,110 s on 60 vCPUs (Intel Xeon).", "r²SCAN+rVV10 energy and dipole of the stack's upper sheet in VASP, on 2×2 k-points (48 atoms): 444 s on 60 vCPUs (Intel Xeon)."]}